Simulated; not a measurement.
{"formula": "Zn3Mn9O16", "space_group": "P-4m2", "property": "effective masses", "method": {"name": "r²SCAN+U without spin–orbit coupling or phonons, as the bare bands' conductivity masses, averaged over each edge's carriers at 300 K", "program": "The DFT code and BoltzTraP2 26.3.1"}, "notes": ["A carrier's mass is the harmonic mean over directions.", "The distance to the next band is the least at one k-point, among the states within 0.1 eV of the edge.", "The masses are averaged over magnetic domains.", "A density-of-states mass is that of one band with both spins which would hold as many carriers.", "The moments are held in their order, which a real crystal may have lost at 300 K. Another order, even of nearly the same energy, can halve or double a heavy mass.", "These masses can depend strongly on the U, and with the same U two codes differed by a quarter in one of our tests. Real carriers in such a crystal may hop as small polarons, which are left out.", "Coordinates of k are in the reciprocal axes of the conventional cell.", "The remaining notes are on the crystal's structure and ground state.", "In our tests on oxides, the gap in r²SCAN with a U missed measured ones by 0.5 eV on average, and was about as often too wide as too narrow.", "r²SCAN+U can choose the wrong magnetic order, or give one to a crystal that really has none."], "caution": "Some of these results are doubtful; see the notes after them.", "values": {"electron_mass_mₑ": 1.4, "electron_masses_by_direction_mₑ": {"in the ab plane": 1.0, "along c": 4.2}, "electron_density_of_states_mass_mₑ": 1.7, "effective_density_of_conduction_states_at_300_K_per_cm3": 5.4e+19, "conduction_bottom_at": "A", "distance_to_the_next_conduction_band_of_its_spin_eV": 0.03, "distance_to_the_conduction_bottom_of_the_other_spin_eV": 0.0, "hole_mass_mₑ": 3.5, "hole_masses_by_direction_mₑ": {"in the ab plane": 8.1, "along c": 1.7}, "hole_density_of_states_mass_mₑ": 4.1, "effective_density_of_valence_states_at_300_K_per_cm3": 2.1e+20, "valence_top_at": "near k = (0.41, 0.34, 0.44)", "distance_to_the_next_valence_band_of_its_spin_eV": 0.11, "distance_to_the_valence_top_of_the_other_spin_eV": 0.14}, "structure": {"cell": {"a": 5.735, "c": 9.323}, "sites": [["Zn", "1a", 0, 0, 0], ["Zn", "2g", 0, 0.5, 0.2489], ["Mn", "1c", 0.5, 0.5, 0.5], ["Mn", "4j", 0.2489, 0, 0.3721], ["Mn", "4k", 0.2496, 0.5, 0.8763], ["O", "4j", 0.2271, 0, 0.6207], ["O", "4j", 0.2738, 0, 0.1278], ["O", "4k", 0.2222, 0.5, 0.635], ["O", "4k", 0.2742, 0.5, 0.1204]], "relaxed_in": "r²SCAN+U (U = 1.7 eV on Mn)", "starting_structure": "a calculated one from the Materials Project"}, "ground_state": {"method": "r²SCAN+U", "program": "dft", "energy_above_hull_meV_per_atom": 0, "magnetic_order": "ferrimagnetic", "kind_of_order_is_decided_in_this_method": false}, "notes_on_the_results": {"notes": ["HSE06 puts the valence top at A, so the holes' masses may differ from these.", "The gap of these bands, 1.37 eV, is well under HSE06's, 2.77, but HSE06 can overstate the gaps of such compounds, so either may be the nearer.", "The remaining notes are on the crystal's structure and ground state.", "The magnetic order is undecided, since most of the net moment is that of Mn spins, alone or in chains or layers, on which the other spins' couplings largely cancel, and no order was obtained that differs only in that these alternate.", "In its magnetic order, a distortion strains the crystal by up to 0.4% and shifts atoms by up to 0.01 Å, which is averaged out in the structure that is given."], "on_the_method": {"known_error": "We have no test on magnets or on bands as narrow as its holes', whose masses depend strongly on the functional and the U, and whose real carriers often hop as small polarons."}}, "run_times": {"this_property": ["r²SCAN+U single point with band energies, 8 runs (28 atoms, 128 k-points, spin-polarised): from 37 s (bands at 1 k-point) to 3.0 min (bands at 274 k-points) on 16 vCPUs (AMD EPYC), summing to 15 min.", "BoltzTraP2, band interpolation and Boltzmann transport (28 atoms, 16 bands, 551 irreducible k-points): 7 s on 4 vCPUs (AMD EPYC).", "Together these used 4.0 vCPU-hours."]}}